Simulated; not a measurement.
{"subject": "Segregation of Ru to the coincidence interface of Ir(111) with Ta-terminated WC-type TaN(0001)", "series": ["Guests at the coincidence interface of Ir(111) with Ta-terminated WC-type TaN(0001), in which the guest changes", "Ru at the interfaces of Ir (fcc), in which the other material or the faces that meet changes"], "method": "Plane-wave PAW r²SCAN, at a cutoff of 570 eV, with no spin–orbit coupling, zero-point energy or entropy. The periodic cell has 187 sites and one guest for every 1.02 nm² of the interface, 10.9 Å from its images. Its size is fixed, and its second interface, whose atoms are held, is 13.4 Å away across the Ir. The learned potential PET-MAD proposed forms at the interface from 27 starts. r²SCAN relaxed 7 of those forms, mostly the likeliest to be lowest. The perfect crystal, in a cell of 108 sites, was searched likewise. The starts had the guest both on sites and in holes, and an atom that it replaces goes to the perfect crystal. A guest beside a vacancy wasn't tried, and a large one may lie lower there. Nor was it tried on the sites of the TaN or inside that, where it may lie lower. Relaxations ran to 0.015 eV/Å, looser than the program's default, on 4 k-points with a Gaussian smearing of 0.25 eV. Each energy is a single point on 25 k-points, at a smearing of 0.15 eV, with a search for lower electronic states, extrapolated to no smearing. In those the program solves a few k-points and interpolates to the rest, which isn't its default, and the search's trials take a coarser mesh. The other cells' meshes are about as dense. The other methods are such single points on r²SCAN's lowest structures, scaled to their own volume of Ir: PBEsol (480 eV, lengths × 0.9959) and RPBE (480 eV, lengths × 1.011). Neighbours are an element's atoms up to 1.25 times as far as its nearest. A segregation energy is a form's energy less that of the guest's lowest form in the perfect crystal, so a negative one means that the interface binds it. Whether the guest would dissolve or precipitate isn't tested.", "known_errors": "In our tests on 6 cases at interfaces, twice the area moved the lowest segregation energy by 0.04 eV on average (8% of the mean size, and at most 0.11 eV), and the change in the work of separation by 0.07 eV on average (8% of the mean size, and at most 0.18 eV). Harder searches on other potentials found a form over 0.05 eV lower, in the bulk or at the interface, in none of 20 random cases, and on the faces in 4 of 20. None of those tests had a compound wire or SiO2. ", "lab_check": "Too few measurements could be compared to pass or fail our segregation energies at interfaces. Against the only one, a loosely measured enthalpy at Al's interface with Al₂O₃, r²SCAN bound the guest too weakly, by 57% of the measured size.", "clean_interface": {"method": "r²SCAN", "surface_cells_of_wire_and_partner": [16, 13], "angle_between_their_shortest_lattice_vectors_deg": 13.9, "wire_strain_percent": 0, "partner_principal_strains_percent": [2.7, 2.7], "wire_thickness_A": 13.4, "partner_thickness_A": 10.9, "wire_atoms_in_a_full_layer": 16, "wire_atoms_added_at_the_interface": 0, "wires_outer_layers": [{"atoms": 16, "spacing_from_the_partners_first_layer_A": 2.27}], "pairs_across_the_interface": {"Ir-N": {"shortest_A": 3.61}, "Ir-Ta": {"shortest_A": 2.5, "within_3.73_A": {"pairs_per_nm2": 52.7, "mean_A": 3.01}}}, "work_of_separation_J_m2": 6.1, "work_of_parting_one_layer_within_the_wire_J_m2": 3.76, "found_by": "learned potentials' searches over translations and the number of the wire's atoms, with the lowest forms relaxed in r²SCAN. The orientation and termination were chosen, and the interface was kept sharp."}, "in_the_perfect_crystal": [{"form": "in place of Ir", "r²SCAN": {"site_without_the_guest": {"neighbours": "12 Ir at a mean 2.72 Å", "Voronoi_volume_A3": 14.2}, "guest_to_neighbours_A": {"Ir": [2.71, 2.71, 2.71, 2.71, 2.71, 2.71, 2.71, 2.71, 2.71, 2.71, 2.71, 2.71]}, "guest_Voronoi_volume_A3": 14.0, "largest_move_of_the_host_A": 0.01, "guest_Bader_charge_e": 0.38, "guest_Hirshfeld_moment_muB": 0.0}, "PBEsol": {"guest_Hirshfeld_moment_muB": 0.0}, "RPBE": {"guest_Hirshfeld_moment_muB": 0.0}}], "at_the_interface": [{"form": "in place of Ir, 3.5 Å from the plane (the tightest site)", "such_places_per_nm2": 2.93, "r²SCAN": {"site_without_the_guest": {"neighbours": "12 Ir at a mean 2.71 Å", "Voronoi_volume_A3": 14.1}, "guest_to_neighbours_A": {"Ir": [2.65, 2.65, 2.69, 2.69, 2.69, 2.7, 2.7, 2.7, 2.73, 2.73, 2.75, 2.76]}, "guest_Voronoi_volume_A3": 13.9, "largest_move_of_the_host_A": 0.02, "guest_Bader_charge_e": 0.36, "guest_Hirshfeld_moment_muB": 0.0, "segregation_energy_eV": 0.05}, "PBEsol": {"guest_Hirshfeld_moment_muB": 0.0}, "RPBE": {"guest_Hirshfeld_moment_muB": 0.0}}, {"form": "in place of Ir, 3.4 Å from the plane", "such_places_per_nm2": 2.93, "r²SCAN": {"site_without_the_guest": {"neighbours": "12 Ir at a mean 2.72 Å", "Voronoi_volume_A3": 14.3}, "guest_to_neighbours_A": {"Ir": [2.65, 2.69, 2.69, 2.69, 2.69, 2.69, 2.72, 2.72, 2.74, 2.74, 2.75, 2.81]}, "guest_Voronoi_volume_A3": 14.1, "largest_move_of_the_host_A": 0.02, "guest_Bader_charge_e": 0.37, "guest_Hirshfeld_moment_muB": 0.0, "segregation_energy_eV": 0.06}}, {"form": "in place of Ir, 3.4 Å from the plane", "such_places_per_nm2": 0.98, "r²SCAN": {"site_without_the_guest": {"neighbours": "12 Ir at a mean 2.73 Å", "Voronoi_volume_A3": 14.3}, "guest_to_neighbours_A": {"Ir": [2.68, 2.68, 2.68, 2.69, 2.69, 2.69, 2.7, 2.71, 2.71, 2.77, 2.77, 2.78]}, "guest_Voronoi_volume_A3": 14.1, "largest_move_of_the_host_A": 0.02, "guest_Bader_charge_e": 0.38, "guest_Hirshfeld_moment_muB": 0.0, "segregation_energy_eV": 0.06}}, {"form": "in place of Ir, 3.4 Å from the plane", "such_places_per_nm2": 2.93, "r²SCAN": {"site_without_the_guest": {"neighbours": "12 Ir at a mean 2.73 Å", "Voronoi_volume_A3": 14.4}, "guest_to_neighbours_A": {"Ir": [2.67, 2.67, 2.68, 2.69, 2.7, 2.7, 2.7, 2.71, 2.72, 2.75, 2.81, 2.87]}, "guest_Voronoi_volume_A3": 14.3, "largest_move_of_the_host_A": 0.02, "guest_Bader_charge_e": 0.37, "guest_Hirshfeld_moment_muB": 0.0, "segregation_energy_eV": 0.07}}, {"form": "in place of Ir, 3.4 Å from the plane", "such_places_per_nm2": 2.93, "r²SCAN": {"site_without_the_guest": {"neighbours": "12 Ir at a mean 2.73 Å", "Voronoi_volume_A3": 14.4}, "guest_to_neighbours_A": {"Ir": [2.68, 2.68, 2.69, 2.69, 2.7, 2.7, 2.72, 2.72, 2.75, 2.76, 2.76, 2.78]}, "guest_Voronoi_volume_A3": 14.2, "largest_move_of_the_host_A": 0.02, "guest_Bader_charge_e": 0.37, "guest_Hirshfeld_moment_muB": 0.0, "segregation_energy_eV": 0.08}}, {"form": "in place of Ir, 3.4 Å from the plane", "such_places_per_nm2": 2.93, "r²SCAN": {"site_without_the_guest": {"neighbours": "12 Ir at a mean 2.74 Å", "Voronoi_volume_A3": 14.6}, "guest_to_neighbours_A": {"Ir": [2.67, 2.69, 2.7, 2.71, 2.71, 2.71, 2.72, 2.72, 2.74, 2.75, 2.78, 2.86]}, "guest_Voronoi_volume_A3": 14.4, "largest_move_of_the_host_A": 0.02, "guest_Bader_charge_e": 0.36, "guest_Hirshfeld_moment_muB": 0.0, "segregation_energy_eV": 0.1}}, {"form": "in place of Ir, 1.2 Å from the plane (the roomiest site)", "such_places_per_nm2": 2.93, "r²SCAN": {"site_without_the_guest": {"neighbours": "2 Ta at a mean 2.80 Å and 9 Ir at a mean 2.74 Å", "Voronoi_volume_A3": 15.0}, "guest_to_neighbours_A": {"Ta": [2.51, 3.11], "Ir": [2.64, 2.65, 2.7, 2.72, 2.73, 2.75, 2.76, 2.76, 2.82]}, "guest_Voronoi_volume_A3": 14.8, "largest_move_of_the_host_A": 0.03, "guest_Bader_charge_e": -0.03, "guest_Hirshfeld_moment_muB": 0.0, "segregation_energy_eV": 0.28}}], "lowest_form": {"segregation_energy_eV": {"r²SCAN": 0.05, "PBEsol": 0.04, "RPBE": 0.05}, "agreement": "In r²SCAN, PBEsol and RPBE the value is within 0.05 eV of zero."}, "cohesion": {"method": "The cell is parted between its two materials by 13 Å of vacuum, with a dipole correction, and relaxed. The change in the work of separation is the guest's energy on the faces less that in its lowest form at the interface (Rice and Wang's measure), so a positive one strengthens it and a negative one embrittles it. This is ideal brittle parting, with no plasticity, and it matters only as far as the guest gathers there. r²SCAN relaxed 4 of the potential's forms on the faces. The two materials stay joined at the cell's second interface.", "lab_check": "This sort missed its lab check, of the sign of a guest's effect on adhesion. With the guest in the lowest form that counted on either face, r²SCAN (in some cases r²SCAN+rVV10) had the right sign in 12 of 13 cases where it lowers a measured adhesion, and in 6 of 11 where it raises one (3 of 11 before we found values on oxides' faces unsound, and stopped counting them). With the guest kept on the wire's face those were 9 of 13 and 9 of 11. Most of the measurements are loose, and a bare face can be far more reactive than a real one.", "doubts": ["Some of these results are doubtful; see the notes after them."], "with_the_guest_on_the_face_of_the_wire": {"form": "in place of Ir, 2.1 Å beneath the outermost plane of the face of Ir", "r²SCAN": {"site_without_the_guest": {"neighbours": "12 Ir at a mean 2.71 Å", "Voronoi_volume_A3": 14.0}, "guest_to_neighbours_A": {"Ir": [2.66, 2.66, 2.66, 2.7, 2.7, 2.71, 2.71, 2.71, 2.71, 2.71, 2.71, 2.72]}, "guest_Voronoi_volume_A3": 13.8, "largest_move_of_the_host_A": 0.02, "guest_Bader_charge_e": 0.44, "guest_Hirshfeld_moment_muB": 0.0, "change_in_work_function_eV": -0.01, "segregation_energy_eV": -0.1}, "PBEsol": {"guest_Hirshfeld_moment_muB": 0.0}, "RPBE": {"guest_Hirshfeld_moment_muB": 0.0}, "change_in_work_of_separation_eV_per_guest": {"r²SCAN": -0.15, "PBEsol": -0.12, "RPBE": -0.13}}, "with_the_guest_on_the_face_of_the_other_material": {"form": "added, 1.8 Å beyond the outermost plane of the face of TaN", "r²SCAN": {"guest_to_neighbours_A": {"Ta": [2.49, 2.49, 2.49], "N": [3.27]}, "largest_move_of_the_host_A": 0.04, "guest_Bader_charge_e": -0.9, "guest_Hirshfeld_moment_muB": 0.06, "change_in_work_function_eV": -0.38}, "PBEsol": {"guest_Hirshfeld_moment_muB": 0.0}, "RPBE": {"guest_Hirshfeld_moment_muB": 0.0}}, "notes_on_the_results": {"doubts": ["In r²SCAN, on the faces, the cell without the guest is magnetic, which may be an artefact.", "The clean Ir parts more easily within itself, so this isn't where the joint would break, and its own atoms may also gain by staying on the other face."]}}, "structure": {"about": "The lowest form at the interface, relaxed in r²SCAN, in Å, from the guest outwards. The interface is normal to z.", "cell": [[10.875, 0.0, 0.0], [-5.437, 9.418, 0.0], [-5.437, 3.139, 24.319]], "atoms": "Ru 0.00 0.00 0.00; Ir 1.29 -0.80 2.17; Ir -1.33 0.76 -2.16; Ir 0.03 -1.59 -2.16; Ir -1.30 2.35 0.05; Ir 1.39 0.74 -2.18; Ir 0.10 1.60 2.17; Ir -1.34 -2.34 0.07; Ir -2.70 -0.02 0.04; Ir 1.44 2.32 0.00; Ir 2.73 -0.09 0.00; Ir 1.35 -2.39 0.05; Ir -1.36 -0.70 2.29; Ir 0.04 3.10 -2.17; Ir -2.68 -1.59 -2.15; Ir 2.78 1.43 2.18; Ir 2.75 -1.63 -2.17; Ir -2.59 1.65 2.38; Ir -0.05 -3.20 2.36; Ir -2.69 3.11 -2.14; Ir -1.31 -0.83 -4.37; Ir 0.03 1.53 -4.39; Ir -4.03 2.31 0.09; Ir -4.05 0.77 -2.15; Ir 0.08 4.67 0.07; Ir 1.41 -0.82 -4.39; Ir -1.30 -3.95 -2.15; Ir -4.04 -2.39 0.05; Ir 2.78 3.11 -2.17; Ir 4.11 0.75 -2.17; Ir 1.39 -3.97 -2.14; Ir 4.03 -0.91 2.31; Ir 2.61 -3.15 2.38; Ta -0.38 1.14 4.58; Ir 1.51 3.85 2.31; Ir -2.68 -3.13 2.35; Ir 4.12 -2.42 0.05; Ir -4.08 -0.84 2.35; Ir -1.30 3.98 2.36; Ta -1.03 -1.72 4.59; Ta 1.95 -0.97 4.58; Ir -2.69 1.54 -4.38; Ir -2.68 4.68 0.09; Ir 2.75 1.55 -4.39; Ir 0.06 -3.19 -4.38; Ir 5.45 -0.07 0.07; Ta -3.27 0.49 4.59; Ta 2.62 2.10 4.58; Ir -4.04 -0.81 -4.34; Ir -1.34 3.88 -4.38; Ir 1.38 3.88 -4.37; Ir -2.67 -3.18 -4.34; Ir -5.33 1.47 2.36; Ir 4.12 -0.80 -4.37; N 0.17 -0.48 6.04; Ir 2.76 -3.18 -4.38; Ir 5.47 -1.61 -2.15; Ir 4.11 -3.98 -2.15; Ta 1.07 -3.85 4.62; Ir -4.04 3.89 2.49; Ta 0.46 4.10 4.59; Ta -2.43 3.35 4.62; Ta -4.04 -2.38 4.58; N 0.94 2.44 6.04; Ir -5.39 3.11 -2.14; Ir 0.06 -0.05 -6.60; Ta 4.75 -0.11 4.59; N -1.98 1.70 6.07; N -2.78 -1.19 6.03; N 3.08 0.31 6.04; Ir 5.51 -3.20 2.36; Ta 3.95 -3.15 4.59; N -0.67 -3.37 6.08; N 2.26 -2.63 6.07; Ir -2.64 -0.07 -6.57; Ir -1.32 2.29 -6.60; Ir -6.73 2.29 0.05; Ir -1.29 -2.43 -6.56; Ir -5.40 1.56 -4.38; Ir -4.04 3.89 -4.39; Ir 1.37 2.31 -6.60; Ir -5.41 4.67 0.09; Ir 1.42 -2.37 -6.60; Ir 2.76 0.00 -6.60; Ta -0.28 1.23 7.46; Ta -5.32 2.77 4.63; Ir 5.46 -3.18 -4.34; N -1.14 4.61 6.08; Ta -1.10 -1.67 7.46; Ta 1.82 -0.93 7.46; N -4.88 1.03 6.08; Ir -6.71 3.75 2.39; Ir -4.02 2.32 -6.61; Ir 4.13 -2.33 -6.57; Ir 4.09 2.34 -6.60; Ta -3.20 0.51 7.46; Ir 0.02 -4.76 -6.61; Ta 2.64 1.97 7.46; N 5.17 -1.89 6.03; Ir 6.85 -3.96 -2.15; N -4.04 3.89 6.10; Ta 0.55 4.13 7.46; Ta -2.37 3.40 7.48; Ir 5.49 0.02 -6.56; Ir 2.75 -4.72 -6.61; Ta -4.04 -2.38 7.45; N 0.15 -0.46 8.90; Ir -6.76 3.89 -4.38; Ta 3.91 -3.10 7.46; Ir -1.30 0.58 -8.92; Ir 0.12 -1.70 -8.90; Ir 1.40 0.75 -8.98; Ir -2.66 -1.71 -8.71; N -1.95 1.71 8.90; N 0.97 2.44 8.90; Ir -8.09 4.69 0.05; N -2.78 -1.18 8.90; N 3.07 0.28 8.90; Ir -0.09 3.08 -8.90; Ir 2.89 -1.49 -8.92; N -0.70 -3.35 8.90; N 2.24 -2.62 8.90; Ta -5.30 2.69 7.48; Ta -6.13 -0.20 7.46; Ir -3.93 0.75 -8.84; Ir 6.83 -2.39 -6.50; Ir 5.42 -4.75 -6.56; N -6.98 3.20 6.07; Ir -2.71 3.14 -8.89; Ir 2.59 3.17 -8.92; Ir -1.38 -4.06 -8.84; Ir 1.38 -4.00 -8.89; Ir 4.16 0.88 -8.90; Ta -7.37 4.93 4.59; N -1.11 4.62 8.90; N -4.88 0.99 8.90; Ta -4.45 5.59 7.48; Ta -0.28 1.22 10.34; Ir 5.56 -1.53 -8.71; N 5.16 -1.89 8.90; Ir 4.06 -3.86 -8.84; N -4.04 3.89 8.90; Ta -1.10 -1.67 10.33; Ta 1.83 -0.93 10.34; Ta -3.20 0.50 10.33; Ir -5.36 3.12 -8.89; Ta 2.64 1.97 10.34; Ta -2.37 3.40 10.32; Ta 0.55 4.13 10.33; Ta 0.12 -0.37 -11.14; Ta -4.04 -2.39 10.33; Ta -1.93 1.79 -11.11; Ta 1.06 2.42 -11.14; Ta 3.91 -3.10 10.33; Ir 8.14 -4.76 -6.57; Ta -2.82 -1.03 -11.11; Ta 3.01 0.21 -11.14; Ta -7.40 4.86 7.46; Ta -0.68 -3.24 -11.11; Ta 2.16 -2.64 -11.11; Ir 6.73 -3.91 -8.71; N -6.98 3.17 8.90; N 0.17 -0.48 11.76; Ta -5.30 2.69 10.32; N -1.98 1.70 11.72; Ta -6.13 -0.20 10.33; N 0.94 2.43 11.76; N -2.78 -1.19 11.75; N -9.08 5.35 6.03; N 3.08 0.31 11.76; Ta 3.95 3.11 -11.11; N 2.26 -2.64 11.72; Ta 5.05 -2.00 -11.11; Ta 1.40 -5.53 -11.13; Ta -4.45 5.58 10.32; Ta 5.89 0.95 -11.11; N -1.14 4.60 11.72; N -4.88 1.03 11.72; Ta 4.41 -4.87 -11.11; N -4.04 3.89 11.70; N -5.71 -1.89 11.75; Ta -7.40 4.86 10.33; N -9.07 5.34 8.90; Ta 7.39 -4.12 -11.11; N -6.97 3.20 11.72; N -6.11 6.05 11.72; N -9.08 5.34 11.75"}, "run_times": ["relaxations with the learned potential PET-MAD, which propose the guest's sites, 3 runs (108 to 187 atoms): 188 to 236 s each on 16 vCPUs (AMD EPYC, Intel Xeon).", "r²SCAN relaxation, 4 runs (108 to 109 atoms): 135 to 591 s each on 8 vCPUs (AMD EPYC).", "r²SCAN single point, with a search for lower electronic states, in the DFT code (108 atoms): 302 s on 16 vCPUs (AMD EPYC).", "r²SCAN single point, with a search for lower electronic states, in the DFT code, 2 runs (108 to 187 atoms): 52 to 296 s each on one H200.", "PBEsol stresses of the perfect crystal, for its lattice, in the DFT code (1 atoms): 5 s on 16 vCPUs (AMD EPYC).", "PBEsol single point, with a search for lower electronic states, in the DFT code (108 atoms): 148 s on 16 vCPUs (Intel Xeon).", "PBEsol single point, with a search for lower electronic states, in the DFT code, 3 runs (108 to 187 atoms): 21 to 55 s each on one H200.", "RPBE stresses of the perfect crystal, for its lattice, in the DFT code (1 atoms): 5 s on 16 vCPUs (AMD EPYC).", "RPBE single point, with a search for lower electronic states, in the DFT code (108 atoms): 572 s on 16 vCPUs (Intel Xeon).", "RPBE single point, with a search for lower electronic states, in the DFT code, 3 runs (108 to 187 atoms): 22 to 76 s each on one H200.", "r²SCAN relaxation, 9 runs (187 atoms): 408 to 929 s each on 16 vCPUs (AMD EPYC, Intel Xeon).", "r²SCAN single point, with a search for lower electronic states, in the DFT code, 8 runs (187 atoms): 1,211 to 3,841 s each on 32 vCPUs (AMD EPYC, Intel Xeon).", "PBEsol single point, with a search for lower electronic states, in the DFT code, 3 runs (187 to 188 atoms): 47 to 94 s each on one H100.", "RPBE single point, with a search for lower electronic states, in the DFT code, 3 runs (187 to 188 atoms): 50 to 90 s each on one H100.", "r²SCAN relaxation (187 atoms): 54 s on one H200.", "r²SCAN relaxation, 5 runs (187 to 188 atoms): 63 to 116 s each on one H100.", "r²SCAN single point, with a search for lower electronic states, in the DFT code, 3 runs (187 to 188 atoms): 341 to 420 s each on one H100."]}